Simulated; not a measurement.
{"formula": "K2Cu(CO3)2", "space_group": "Fdd2", "property": "magnetic ground state among collinear orders", "method": {"name": "r²SCAN", "program": "dft", "known_error": "On insulators without a U in our tests, it told rightly whether a magnet has a net moment or is an antiferromagnet in 124 of 135, missed measured ordered moments by 0.4 μB on average, and gave an order to 9 of 22 that really have none. Its competing phases and elements may have used one too. Put on one zero, their energies agreed within 0.13 meV per atom in nine of ten, but about one magnetic run in fifty ended in another state."}, "notes": ["The moments are spins alone, and a site's is that within a sphere whose radius is about 0.4 of its atom's shortest bond.", "A label such as O2 counts that element's sites, in the structure's order."], "caution": "Some of these results are doubtful; see the notes after them.", "structure": {"cell": {"a": 11.368, "b": 17.724, "c": 6.112}, "sites": [["K", "16b", 0.0801, 0.2003, 0], ["Cu", "8a", 0, 0, 0.3068], ["C", "16b", 0.0816, 0.1268, 0.5096], ["O", "16b", 0.0617, 0.0892, 0.6798], ["O", "16b", 0.0815, 0.0957, 0.3165], ["O", "16b", 0.1, 0.1997, 0.5151]], "relaxed_in": "r²SCAN", "starting_structure": "a measured one from the Crystallography Open Database"}, "values": {"magnetic_order": "ferromagnetic", "kind_of_order_is_decided_in_this_method": true, "net_moment_μB_per_formula_unit": 1.0, "magnetisation_T": 0.076, "site_moments_μB": {"Cu": 0.66, "O2": 0.07, "O3": 0.05}, "list_of_orders": [{"order": "parallel spins", "energy_meV_per_magnetic_atom": 0}, {"order": "spins opposed in 1/4 of the Cu–Cu pairs at 5.48 Å, all at 6.11 Å and half at 6.45 Å", "energy_meV_per_magnetic_atom": 0.8}, {"order": "spins opposed in half of the Cu–Cu pairs at 5.48 Å, none at 6.11 Å and none at 6.45 Å", "energy_meV_per_magnetic_atom": 1.8}, {"order": "spins opposed in half of the Cu–Cu pairs at 5.48 Å, all at 6.11 Å and half at 6.45 Å", "energy_meV_per_magnetic_atom": 1.8}, {"order": "spins opposed in all of the Cu–Cu pairs at 5.48 Å, none at 6.11 Å and none at 6.45 Å", "energy_meV_per_magnetic_atom": 3.6}]}, "ground_state": {"method": "r²SCAN", "program": "dft", "energy_above_hull_meV_per_atom": 0}, "notes_on_the_results": {"notes": ["By their coarse meshes of k-points, the list's energies can be several meV off.", "This is the lowest state found from eight collinear starts. The list's distances and energies, per Cu, are from rougher runs with fewer k-points, on the structure relaxed from parallel spins. With the full k-points, and relaxed only where that promised a gain, the best other state lies 0.8 meV per Cu higher. The list leaves out further states, from +1.8 up.", "Without a U, the gap in r²SCAN of a compound with moments on an open d shell can be several times too narrow."]}}